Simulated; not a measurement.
{"formula": "NaRh(CO3)2", "space_group": "R-3", "property": "relaxed structure and formation energy", "method": {"name": "r²SCAN", "program": "dft", "known_error": "On oxides and halides in our tests, it missed measured formation enthalpies by 0.07 eV per atom and volumes by 1% on average. Its competing phases and elements may have used any of our builds. Put on one zero, their energies agreed within 0.13 meV per atom in nine of ten, but about one magnetic run in fifty ended in another state."}, "notes": ["A learned potential took the relaxation's first steps, and DFT finished it. No distortion of lower symmetry was looked for, except any that an order of spins or orbitals brings, so the crystal may be unstable against one.", "The hull is built from a list of measured and predicted phases of these elements, in the same method. Most of those were relaxed by a learned potential and then loosely by DFT, which in a few left the potential's cell as it was.", "In our tests the cohesive energies of 22 transition metals missed by 0.4 eV per atom on average, and a compound carries its elements' errors in proportion.", "The formation energy is relative to bcc Na, fcc Rh, graphite and O₂ molecules.", "Our list of phases has no other structure of this formula, so none was compared.", "In our tests on compounds of Rh, Ir, Pd, Pt or Au with oxygen or a halogen, the gap in r²SCAN was typically 30 to 50% narrower than HSE06's, which may itself be too wide."], "structure": {"cell": {"a": 4.716, "c": 16.066}, "sites": [["Na", "3a", 0, 0, 0], ["Rh", "3b", 0, 0, 0.5], ["C", "6c", 0, 0, 0.2369], ["O", "18f", 0.0173, 0.2806, 0.2389]], "relaxed_in": "r²SCAN", "before_relaxation": {"source": "a calculated one from the Alexandria database", "space_group": "R-3", "cell": {"a": 4.789, "c": 16.41}, "sites": [["Na", "3a", 0, 0, 0], ["Rh", "3b", 0, 0, 0.5], ["C", "6c", 0, 0, 0.2361], ["O", "18f", 0.0188, 0.2798, 0.2383]]}}, "values": {"formation_energy_eV_per_atom": -1.468, "energy_above_hull_meV_per_atom": 0, "cohesive_energy_eV_per_atom": 5.35, "band_gap_eV": 2.36, "gap_is_direct": false, "least_direct_gap_eV": 2.41, "density_g_per_cm3": 3.96, "volume_Å3_per_atom": 10.32, "magnetic_order": "none", "dimensions_of_bonding": 3, "is_polar": false, "nearest_neighbours_Å": {"C–O": 1.28, "Rh–O": 2.04, "Na–O": 2.35}, "neighbours": {"Na": "6 O at 2.35 Å [NaO₆ octahedron, angles 83 to 97°]", "Rh": "6 O at 2.04 Å [RhO₆ octahedron]", "C": "3 O at 1.28 Å", "O": "1 C at 1.28 Å, 1 Rh at 2.04 Å (C–O–Rh 123°) and 1 Na at 2.35 Å"}, "shortest_distances_of_other_pairs_Å": {"Na–Rh": 3.82}, "lowest_mixture_of_other_formulas": [{"formula": "Na2C2O5", "space_group": "P-1", "share_of_atoms": 0.45, "formation_energy_eV_per_atom": -1.72, "structure_is_from": "our own calculations"}, {"formula": "CO2", "space_group": "Pa-3", "share_of_atoms": 0.3, "formation_energy_eV_per_atom": -1.365, "structure_is_from": "the Materials Project"}, {"formula": "Rh2O3", "space_group": "Pbcn", "share_of_atoms": 0.25, "formation_energy_eV_per_atom": -0.894, "structure_is_from": "the Materials Project"}], "energy_above_that_mixture_meV_per_atom": -61}, "notes_on_the_results": {"notes": ["Through its 6 O, Na shares corners with 6 Rh and 6 C. Through its 6 O, Rh shares corners with 6 Na and 6 C. Through its 3 O, C shares corners with 3 Na and 3 Rh.", "The relaxed crystal is itself among the listed phases, one from Alexandria.", "No moments survive from a start with parallel spins.", "The band gap is indirect, from the zone-boundary point k = (0.5, 0, 0.5) to a point near k = (0.04, 0.38, 0.53). The least direct gap lies at the zone-boundary point k = (0.5, 0, 0.5). Here k is in the reciprocal axes of the conventional cell."]}, "run_times": {"relaxation_and_ground_state": ["The learned potential PET-MAD, first guess at the structure, which DFT may not use (10 atoms): 16 s on 4 vCPUs (Intel Xeon).", "r²SCAN single point, 2 runs (10 atoms): 4 s (100 k-points, spin-polarised) and 5 s (432 k-points) on 4 vCPUs (AMD EPYC).", "r²SCAN relaxation (10 atoms, 100 k-points, 7 steps): 13 s on 4 vCPUs (AMD EPYC).", "r²SCAN single point with band energies, 3 runs (10 atoms, 100 k-points): from 4 s (bands at 66 k-points) to 11 s (bands at 38 k-points) on 4 vCPUs (AMD EPYC), summing to 23 s.", "Together these used 4.1 vCPU-minutes."]}}